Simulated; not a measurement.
{"formula": "Bi3SeBr7", "space_group": "P3m1", "property": "refractive index and optical absorption", "method": {"name": "r²SCAN with spin–orbit coupling, by independent particles, with the shift that would give HSE06's gap without the coupling, and without excitons, local fields or phonons", "program": "dft", "known_error": "In our tests it missed 15 measured gaps of compounds of Tl, Pb or Bi by 0.4 eV on average, mostly too low, and eight refractive indices were 4% too high."}, "notes": ["Each transition is smeared by 0.1 eV, which limits how well an onset is placed.", "Local fields would lower the index and the absorption most for light polarised perpendicular to its layers. In our tests on four layered semiconductors, that index less the one within the layers was 0.2 to 0.6 too high, so a large birefringence may be half the real one, and a small one many times too small or of the wrong sign.", "The remaining notes are on the crystal's structure and ground state.", "Without spin–orbit coupling, the gap in r²SCAN+rVV10 of a compound of Pb, Bi or Po can be far wider than the real one, as it is in PbTe and Bi₂Te₃.", "With spin–orbit coupling a gap in r²SCAN+rVV10 is usually too narrow, so it needn't be nearer the real one than the gap without."], "values": {"refractive_index_at_long_wavelengths": 2.55, "electronic_permittivity": 6.51, "refractive_index_at_589_nm": 2.98, "refractive_index_at_589_nm_by_polarisation": {"across c": 3.06, "along c": 2.8}, "birefringence_at_long_wavelengths": 0.12, "birefringence_at_589_nm": 0.263, "abbe_number": null, "onset_of_direct_absorption_at_1_per_μm_eV": 2.28, "onset_above_band_gap_eV": 0.14, "onset_of_direct_absorption_at_10_per_μm_eV": 2.47, "direct_absorption_at_589_nm_per_μm": 0, "efficiency_of_an_ideal_solar_cell_0.5_μm_thick_by_direct_absorption_percent": 15.6}, "structure": {"cell": {"a": 8.219, "c": 6.372}, "sites": [["Bi", "3d", 0.1618, 0.8382, 0], ["Se", "1a", 0, 0, 0.2548], ["Br", "1b", "1/3", "2/3", 0.7138], ["Br", "3d", 0.5015, 0.4985, 0.249], ["Br", "3d", 0.8341, 0.1659, 0.7344]], "relaxed_in": "r²SCAN+rVV10", "starting_structure": "a calculated one, made by putting other elements into a structure from the Materials Project or the Crystallography Open Database and relaxing it with the learned potential PET-OMat"}, "ground_state": {"method": "r²SCAN+rVV10", "program": "dft", "energy_above_hull_meV_per_atom": 6, "magnetic_order": "none"}, "notes_on_the_results": {"notes": ["Every transition is moved up by 0.38 eV, which without the coupling would make the least direct gap 3.08 eV, as in HSE06. The coupling narrows r²SCAN's least direct gap by 0.80 eV, to 1.89 eV, which the shift makes 2.28 eV. It narrows r²SCAN's band gap by 0.75 eV, and the same change turns the 2.89 eV in HSE06 into 2.14 eV.", "The polarisations' onsets lie close together: their spread, from where one reaches 1 per μm to where all do, is 0.01 eV.", "Up to 9 eV, the mean ε₂, smoothed by 0.1 eV, has peaks of 7.8 at 3.5 eV, 7.8 at 4.7 eV and 8.8 at 5.7 eV.", "The mean index rises by 0.4618 from 656 to 486 nm, for an Abbe number of 4.3, which doesn't count, since the crystal absorbs at or near those wavelengths.", "Sunlight (AM1.5G) offers 11.7 mA/cm² above the band gap of 2.14 eV, of which a film 500 nm thick on a mirror, with no reflection at its front, absorbs 9.2 by direct transitions. With only the radiative loss of a perfect absorber with that gap, a film's efficiency would be 15.6%.", "Without the coupling, by the same functional and shift, absorption would reach 1 per μm at 3.14 eV, which is 0.25 eV above its band gap of 2.89 eV; the spread between polarisations would be 0.16 eV; the index at 589 nm would be 2.63; the Abbe number would be 9.5; a film's efficiency would be 3.0%."]}, "run_times": {"this_property": ["r²SCAN single point, 2 runs (11 atoms): 9 s (36 k-points) and 18 s (150 k-points) on 4 vCPUs (AMD EPYC).", "r²SCAN single point with band energies (11 atoms, 36 k-points, bands at 58 k-points): 8 s on 16 vCPUs (AMD EPYC).", "r²SCAN single point with band energies (11 atoms, 36 k-points, bands at 33 k-points): 23 s on 4 vCPUs (AMD EPYC).", "HSE06 single point with band energies (11 atoms, 36 k-points, bands at 3 k-points): 29 s on 16 vCPUs (AMD EPYC).", "r²SCAN+SOC single point with band energies (11 atoms, 36 k-points, with a search for the band edges over many further k-points): 16 s on 16 vCPUs (AMD EPYC).", "r²SCAN+SOC single point with independent-particle optics (11 atoms, 36 k-points, 2,304-point k-mesh for the optics, 240 bands): 6.9 min on 16 vCPUs (AMD EPYC).", "r²SCAN single point with independent-particle optics (11 atoms, 36 k-points, 2,304-point k-mesh for the optics, 120 bands): 84 s on 16 vCPUs (AMD EPYC).", "r²SCAN single point with independent-particle optics (11 atoms, 60 k-points, 120 bands, k·p interpolation between the k-points): 45 s on 4 vCPUs (AMD EPYC).", "Together these used 2.6 vCPU-hours."]}}